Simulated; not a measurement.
{"formula": "Pd5GaAs", "space_group": "P4/mmm", "property": "optical response and colour of a metal", "method": {"name": "r²SCAN", "program": "dft", "known_error": "In our tests on 21 metals, its reflectance near 633 nm missed the measured one by 4 percentage points in the median, but by 19 to 28 in copper, TiN and AuAl₂, and in an earlier test by 38 in VN."}, "notes": ["The spectrum is that of independent particles, without local fields or spin–orbit coupling. The free electrons' damping isn't calculated, but taken as 0.1 eV. The transitions between bands are smeared by 0.1 eV, and their lifetimes, which would smooth peaks and dips, are left out.", "A reflectance is a flat surface's at normal incidence, and the colour is that of its mirror reflection in daylight. They and ε are means over polarisations. The film is free-standing and has that mean ε, and the sunlight is AM1.5G. The sphere is far smaller than the wavelength, and a value for a range is a mean over photon energy.", "The lowest plasmon is taken as the first energy at which ε₁ rises through zero with an ε₂ under 2, or under 5 if that zero is sharp."], "structure": {"cell": {"a": 3.957, "c": 6.888}, "sites": [["Pd", "1a", 0, 0, 0], ["Pd", "4i", 0, 0.5, 0.2787], ["Ga", "1c", 0.5, 0.5, 0], ["As", "1b", 0, 0, 0.5]], "relaxed_in": "r²SCAN", "starting_structure": "a calculated one from the Materials Project"}, "values": {"unscreened_plasma_energy_of_free_electrons_eV": 3.09, "least_unscreened_plasma_energy_over_polarisations_eV": 2.97, "polarisation_of_plasmon_and_onset": "along c", "lowest_plasmon_eV": null, "interband_onset_eV": null, "reflectance_percent": {"450 nm": 60, "550 nm": 67, "633 nm": 67, "650 nm": 66}, "permittivity_at_633_nm": {"ε1": -10, "ε2": 34}, "interband_ε2": {"0.5 eV": 14, "0.75 eV": 30, "1 eV": 54, "1.25 eV": 60, "1.5 eV": 40, "2 eV": 32, "3 eV": 10, "5 eV": 5.6}, "plasmonic_quality_−ε1/ε2_at_633_nm": 0.3, "colour_CIELAB": {"L*": 85, "a*": -1, "b*": 6, "C*": 6}, "sunlight_absorbed_by_an_opaque_piece_percent": 36, "daylight_through_a_10_nm_film_percent": 18, "width_of_hyperbolic_range_eV": 0.0, "absorption_of_a_small_sphere_in_water_um2_per_um3": {"400 to 700 nm": 16, "700 to 1350 nm": 2.9}, "mean_interband_ε2_from_800_to_2500_nm": 44}, "ground_state": {"method": "r²SCAN", "program": "dft", "energy_above_hull_meV_per_atom": 0, "magnetic_order": "none"}, "notes_on_the_results": {"notes": ["The free electrons' plasma energy is 3.09 eV (3.0 across c and 3.3 along c). The plasmon is given for light polarised along c, where the crystal conducts best. That polarisation's ε₁ first rises through zero at 0.43 eV, but with an ε₂ of 23 that is too damped to count as a plasmon. That polarisation has no plasmon up to 24 eV.", "Up to 8 eV, the mean ε₂ of the transitions between bands has a local peak of 71 at 1.2 eV. For light polarised along c, the ε₂ of the transitions between bands is already over 1 at 0.3 eV, the lowest energy that is looked at, so no onset is given.", "The absorption of a small sphere of it in water has no strong, clear peak between 0.5 and 5 eV, but rises to 68 μm² per μm³ by 5 eV. The sphere's plasmon needs ε₁ near −3.5 and a small ε₂.", "From 4.63 eV to 5.63 eV, ε₁ is negative for one polarisation and positive for another, and that is the widest of several such stretches. But to count as hyperbolic it has to be larger in size than ε₂ in both, and no such range is 0.05 eV wide. Within that stretch it comes nearest at 5.24 eV, where ε is −0.68 + 5.4i across c and 0.96 + 6.2i along c."]}, "run_times": {"this_property": ["r²SCAN single point with independent-particle optics (7 atoms, 576 k-points, 59 empty bands): 5.0 min on 4 vCPUs (AMD EPYC)."]}}